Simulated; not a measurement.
{"formula": "ZnAu2(SO4)4", "space_group": "Fdd2", "property": "refractive index and optical absorption", "method": {"name": "r²SCAN by independent particles, moved to HSE06's gap, without excitons, local fields, phonons or spin–orbit coupling", "program": "dft", "known_error": "In our tests on 54 crystals with direct gaps over 1.2 eV, it missed the refractive index measured below the gap by 3% on average, while Abbe numbers were about a quarter too high, and absorption near the edge was often only half the measured."}, "notes": ["Local fields, which are strong in a molecule or a molecular ion, would lower the index most along its bonds, and can halve the birefringence. If p, d or f levels of Au form a band edge, spin–orbit coupling mixes them, which can brighten a weak or forbidden transition, though not one that parity forbids, and can shrink the spread between polarisations.", "If this gap lies between the filled and the empty d levels of Au, excitations within that shell can absorb light far below it.", "The onsets share the error of HSE06's gap. In our one test on a compound with trivalent Cu, Ag or Au, the mixed-valent AgO, HSE06's gap was a few tenths of an eV narrower than the measured one, though it often overstates other metals' gaps between d levels.", "The remaining notes are on the crystal's structure and ground state.", "The gap of an oxide of Zn, Cd, In or tetravalent Sn in r²SCAN is often half the real one."], "caution": "Some of these results are doubtful; see the notes after them.", "structure": {"cell": {"a": 14.505, "b": 16.762, "c": 10.356}, "sites": [["Zn", "8a", 0, 0, -0.002], ["Au", "16b", 0.0928, 0.1229, 0.5503], ["S", "16b", 0.0554, 0.1277, 0.2598], ["S", "16b", 0.1145, 0.3794, 0.0952], ["O", "16b", 0.0305, 0.3252, 0.0723], ["O", "16b", 0.0319, 0.3234, 0.7772], ["O", "16b", 0.0508, 0.0746, 0.1503], ["O", "16b", 0.0592, 0.075, 0.8675], ["O", "16b", 0.0649, 0.0736, 0.3773], ["O", "16b", 0.0975, 0.44, 0.189], ["O", "16b", 0.1204, 0.1744, 0.7183], ["O", "16b", 0.1213, 0.4359, 0.5063]], "relaxed_in": "r²SCAN", "starting_structure": "a guess, made by putting other elements into another crystal's structure, and relaxing or resizing it with learned potentials"}, "values": {"refractive_index_at_long_wavelengths": 1.87, "electronic_permittivity": 3.49, "refractive_index_at_589_nm": 1.94, "refractive_index_at_589_nm_by_polarisation": {"along a": 2.04, "along b": 1.71, "along c": 2.06}, "birefringence_at_long_wavelengths": 0.274, "birefringence_at_589_nm": 0.348, "abbe_number": 14, "onset_of_direct_absorption_at_1_per_μm_eV": 3.7, "onset_above_band_gap_eV": 0.12, "onset_of_direct_absorption_at_10_per_μm_eV": 3.79, "direct_absorption_at_589_nm_per_μm": 0, "efficiency_of_an_ideal_solar_cell_0.5_μm_thick_by_direct_absorption_percent": 0.6}, "ground_state": {"method": "r²SCAN", "program": "dft", "energy_above_hull_meV_per_atom": 0, "magnetic_order": "none"}, "notes_on_the_results": {"notes": ["Every transition is moved up by 1.29 eV, which makes the least direct gap 3.60 eV, as in HSE06. That is also its band gap, to within 0.02 eV.", "The transition across r²SCAN's least direct gap, at Γ, is forbidden or nearly so: its Kane energy 2|p|²/m is under 0.01 eV. The first transition at that point whose mean Kane energy is 1 eV or more lies 0.63 eV higher.", "Some polarisation reaches 1 per μm at 3.69 eV, and at 4.01 eV all of them do, a spread of 0.32 eV. By axis, it is first reached at 3.70 eV along a, 3.93 eV along b and 3.69 eV along c. In between, the strongest absorption falls back to 0.88 per μm, at 3.92 eV.", "Up to 11 eV, the mean ε₂, smoothed by 0.1 eV, has peaks of 7.7 at 4.2 eV, 2.0 at 5.8 eV, 0.93 at 7.4 eV and 1.6 at 9.6 eV.", "Spin–orbit coupling, which is left out, widens the least direct gap by 0.07 eV, and may move the onsets by as much.", "In hindsight, the test on AgO probably shows no error of HSE06's."]}, "run_times": {"this_property": ["HSE06 single point with band energies (46 atoms, 3×3×3 k-mesh, bands at 5 k-points): 84 s on 32 vCPUs (AMD EPYC).", "r²SCAN single point with independent-particle optics (46 atoms, 32 k-points, 305 bands, k·p interpolation between the k-points): 98 s on 16 vCPUs (AMD EPYC).", "r²SCAN single point with independent-particle optics (46 atoms, 32 k-points, 1 k-point for the optics, 65 empty bands): 32 s on 16 vCPUs (AMD EPYC).", "Together these used 79 vCPU-minutes."]}}